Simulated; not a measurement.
{"formula": "Ca2CrNbO6", "space_group": "I4/m", "property": "phonon spectrum", "method": {"name": "harmonic phonons by finite displacements in r²SCAN+U", "program": "Our DFT code for the forces and phonopy 4.13 for the interpolation, with our own scripts for the force constants and sums", "known_error": "In our tests of r²SCAN, 11 of 136 crystals with a measured structure had an imaginary mode, and in 7 crystals whose lowest mode was at 20i to 73i cm⁻¹, VASP's lay within 9 cm⁻¹ of it."}, "notes": ["The force constants are from frozen waves at 4 distinct wavevectors, on a superlattice that is at least 10 Å across.", "The LO–TO splitting is from Born charges and ε∞ found by perturbation theory in our DFT code with PBEsol+U, on the crystal as relaxed in PBEsol+U, with a U of 2.8 eV on Cr, so the longitudinal modes and the highest frequency are less sure than the rest.", "The zone's boundary is listed only where a wave doubles the cell.", "The dispersion's lines are in the reciprocal axes of the conventional cell, and run from Γ up to the wave that doubles the primitive cell. A point with * is interpolated, which is least sure for the lowest branches, and can make a real mode imaginary. At ζ = 0 the longitudinal modes have their shift for that direction.", "A negative frequency is an imaginary one.", "Wavevectors q are in the reciprocal axes of the conventional cell.", "The remaining notes are on the crystal's structure and ground state.", "In our tests on oxides, the gap in r²SCAN with a U missed measured ones by 0.5 eV on average, and was about as often too wide as too narrow.", "r²SCAN+U can choose the wrong magnetic order, or give one to a crystal that really has none."], "caution": "Some of these results are doubtful; see the notes after them.", "structure": {"cell": {"a": 5.422, "c": 7.849}, "sites": [["Ca", "4d", 0, 0.5, 0.25], ["Cr", "2a", 0, 0, 0], ["Nb", "2b", 0, 0, 0.5], ["O", "4e", 0, 0, 0.2493], ["O", "8h", 0.1882, 0.3115, 0]], "relaxed_in": "r²SCAN+U (U = 1 eV on Cr)", "starting_structure": "a calculated one from the Open Quantum Materials Database"}, "values": {"has_imaginary_modes": true, "most_imaginary_frequency_cm-1": -124, "most_imaginary_at": "Γ", "highest_frequency_cm-1": 846, "optical_frequencies_at_gamma_cm-1": [-124, -124, 138, 138, 185, 185, 204, 214, 268, 268, 296, 303, 303, 320, 332, 385, 385, 393, 435, 435, 454, 570, 570, 617, 626, 646, 840], "frequencies_at_zone_boundary_cm-1": {"q = (1/2, 1/2, 0)": [-108, 104, 110, 125, 137, 154, 182, 186, 193, 214, 238, 272, 278, 304, 314, 315, 341, 341, 344, 344, 453, 463, 464, 506, 558, 565, 608, 645, 765, 827], "q = (1/2, 0, 1/2)": [84, 101, 107, 114, 123, 149, 158, 189, 196, 213, 247, 255, 263, 284, 302, 322, 344, 362, 364, 395, 412, 426, 468, 488, 592, 606, 616, 642, 803, 829], "q = (0, 0, 1)": [90, 90, 106, 106, 150, 162, 162, 199, 217, 217, 244, 265, 265, 288, 294, 325, 327, 327, 350, 350, 436, 436, 477, 517, 564, 564, 602, 629, 789, 818]}, "dispersion_cm-1": {"(ζ, 0, 0)": {"ζ = 0": [-124, -124, 0, 0, 0, 138, 181, 185, 185, 204, 214, 268, 275, 296, 303, 320, 332, 360, 385, 393, 435, 435, 439, 454, 570, 617, 626, 646, 756, 840], "ζ = 1/2*": [43, 102, 115, 131, 142, 151, 166, 185, 187, 191, 216, 254, 280, 290, 313, 337, 346, 355, 366, 390, 406, 426, 479, 491, 592, 607, 622, 628, 787, 844], "ζ = 1": [90, 90, 106, 106, 150, 162, 162, 199, 217, 217, 244, 265, 265, 288, 294, 325, 327, 327, 350, 350, 436, 436, 477, 517, 564, 564, 602, 629, 789, 818]}, "(ζ, ζ, 0)": {"ζ = 0": [-124, -124, 0, 0, 0, 138, 181, 185, 185, 204, 214, 268, 275, 296, 303, 320, 332, 360, 385, 393, 435, 435, 439, 454, 570, 617, 626, 646, 756, 840], "ζ = 1/4*": [-120, 93, 93, 104, 141, 152, 163, 171, 185, 199, 208, 274, 284, 291, 313, 317, 336, 343, 369, 369, 449, 451, 457, 473, 569, 602, 619, 651, 773, 842], "ζ = 1/2": [-108, 104, 110, 125, 137, 154, 182, 186, 193, 214, 238, 272, 278, 304, 314, 315, 341, 341, 344, 344, 453, 463, 464, 506, 558, 565, 608, 645, 765, 827]}, "(0, 0, ζ)": {"ζ = 0": [-124, -124, 0, 0, 0, 138, 138, 185, 185, 204, 235, 268, 268, 296, 303, 303, 320, 381, 385, 385, 435, 435, 454, 459, 570, 570, 626, 646, 792, 840], "ζ = 1/2*": [49, 49, 89, 89, 140, 140, 161, 170, 170, 178, 248, 271, 271, 289, 311, 314, 314, 321, 373, 373, 437, 437, 467, 482, 566, 566, 627, 632, 800, 825], "ζ = 1": [90, 90, 106, 106, 150, 162, 162, 199, 217, 217, 244, 265, 265, 288, 294, 325, 327, 327, 350, 350, 436, 436, 477, 517, 564, 564, 602, 629, 789, 818]}}, "density_of_states": {"bin_width_cm-1": 50, "percent_of_modes": [0, 4, 12, 12, 7, 10, 11, 8, 6, 6, 1, 6, 8, 0, 0, 3, 3], "percent_imaginary": 1.7}, "mean_frequency_cm-1": null, "zero_point_energy_meV_per_atom": null, "vibrational_entropy_J_per_K_mol_atoms": null, "isochoric_heat_capacity_J_per_K_mol_atoms": null}, "ground_state": {"method": "r²SCAN+U", "program": "our DFT code", "energy_above_hull_meV_per_atom": 27, "magnetic_order": "antiferromagnetic"}, "notes_on_the_results": {"notes": ["There are imaginary modes at 2 of the 4 wavevectors that were calculated. The lowest calculated mode is 124i cm⁻¹ at Γ. It has 89% of its kinetic energy on O and 11% on Ca. O moves furthest. So the crystal would distort at 0 K, unless zero-point motion prevents it. Heat can make such a structure stable, which harmonic phonons can't show.", "The optical frequencies at Γ are without the shift of the longitudinal modes, which takes none above the highest.", "The sums over the modes don't count as values, since they need every mode to be real. With every imaginary mode, which is 1.7% of all, taken as a real one of the same size, the sums over the zone give a mean frequency of 346 cm⁻¹, a zero-point energy of 64.4 meV per atom, and at 298 K an entropy of 20.2 and a heat capacity of 19.4 J/(K·mol of atoms). The lowest gap in the spectrum runs from 517 to 558 cm⁻¹.", "The forces are those of its calculated antiferromagnetic order at 0 K.", "The remaining notes are on the crystal's structure and ground state.", "The crystal lies 27 meV per atom above another structure of this formula, one from our own calculations in space group P2_1/c."]}, "run_times": {"this_property": ["Our DFT code, r²SCAN+U single point, 47 runs (spin-polarised): from 8 s (20 atoms, 108 k-points) to 2.1 min (40 atoms, 54 k-points) on 16 vCPUs, summing to 38 min.", "Our DFT code, PBEsol+U single point (20 atoms, 36 k-points, spin-polarised): 10 s on 4 vCPUs (AMD EPYC).", "Our DFT code, PBEsol+U single point (20 atoms, 200 k-points, spin-polarised): 8 s on 16 vCPUs (AMD EPYC).", "Our DFT code, PBEsol+U relaxation (20 atoms, 36 k-points, spin-polarised, 5 steps): 9 s on 4 vCPUs (AMD EPYC).", "Our DFT code, PBEsol+U single point with band energies, 2 runs (20 atoms, 200 k-points, spin-polarised): 12 s (bands at 7 k-points) and 16 s (bands at 47 k-points) on 16 vCPUs (AMD EPYC).", "Our DFT code, PBEsol+U DFPT permittivity and Born charges with their ground state (20 atoms, 64 k-points, further k-points of its own for the field's response, spin-polarised): 35 s on 16 vCPUs (AMD EPYC).", "phonopy, phonon spectrum and thermal properties from given force constants (10 atoms): 6 s on 4 vCPUs (AMD EPYC).", "phonopy, phonon density of states from given force constants (10 atoms): 3 s on 4 vCPUs (AMD EPYC).", "phonopy, phonon dispersion from given force constants (10 atoms): 1 s on 4 vCPUs (AMD EPYC).", "Together these used 10 vCPU-hours."]}}